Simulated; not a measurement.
{"formula": "NbClF8", "space_group": "Pcca", "property": "band gap", "method": {"name": "HSE06, without phonons or spin–orbit coupling, but for the values that name the coupling", "program": "dft", "known_error": "In our tests on crystals of molecules or rare-gas atoms, HSE06's gap was 2 to 4.6 eV narrower than our G₀W₀'s and 3.8 narrower than one measured band gap, though 0.3 above one edge of absorption."}, "notes": ["Coordinates of k are in the reciprocal axes of the conventional cell."], "values": {"band_gap_eV": 5.55, "gap_type": "direct", "valence_top_at": "zone-boundary point k = (0, 0.5, 0)", "conduction_bottom_at": "zone-boundary point k = (0, 0.5, 0)", "least_direct_gap_eV": 5.55, "band_gap_with_spin_orbit_eV": 5.55}, "structure": {"cell": {"a": 9.671, "b": 5.774, "c": 10.319}, "sites": [["Nb", "4c", 0, 0.398, 0.25], ["Cl", "4d", 0.25, 0, 0.0337], ["F", "8f", 0.1007, 0.3702, 0.4054], ["F", "8f", 0.1168, 0.1441, 0.1805], ["F", "8f", 0.1206, 0.3806, 0.685], ["F", "8f", 0.1478, 0.1121, 0.9285]], "relaxed_in": "r²SCAN+rVV10", "starting_structure": "a measured one from the Crystallography Open Database"}, "ground_state": {"method": "r²SCAN+rVV10", "program": "dft", "energy_above_hull_meV_per_atom": 0, "band_gap_eV": 3.97, "magnetic_order": "none"}, "notes_on_the_results": {"notes": ["Spin–orbit coupling doesn't change the gap in r²SCAN on this structure, and so is taken not to change HSE06's.", "The remaining notes are on the crystal's structure and ground state.", "Its volume ends 5% smaller than in the measured structure from which it began. The calculation leaves out thermal and zero-point expansion."]}, "run_times": {"this_property": ["HSE06 single point with band energies (40 atoms, 8 k-points, bands at 4 k-points): 44 s on 16 vCPUs (Intel Xeon).", "r²SCAN single point, 2 runs (40 atoms): 17 s (16 k-points) and 34 s (72 k-points) on 4 vCPUs (Intel Xeon).", "r²SCAN single point with band energies, 3 runs (40 atoms, 16 k-points): from 28 s (bands at 7 k-points) to 64 s (bands at 13 k-points) on 4 vCPUs (Intel Xeon), summing to 2.6 min.", "r²SCAN+SOC single point with band energies (40 atoms, 16 k-points, with a search for the band edges over many further k-points): 18 s on 16 vCPUs (AMD EPYC).", "Together these used 30 vCPU-minutes.", "Of these, the runs added for a study of the band edges with spin–orbit coupling (methods run: r²SCAN, r²SCAN+SOC) used 18 vCPU-minutes.", "A calculation may also rest on runs that weren't added for it."]}}